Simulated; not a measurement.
{"formula": "Zr5Ge2As", "space_group": "I4/mcm", "property": "plasma frequency and Fermi velocity", "method": {"name": "r²SCAN", "program": "The DFT code and BoltzTraP2 26.3.1", "known_error": "In our tests on 28 metals, its plasma frequencies missed the measured ones by 13% in the median and were mostly too high, most of all in the magnets Fe and FeSn, at 1.7 and 2.6 times the measured."}, "notes": ["BoltzTraP2 interpolated the bands from 452 irreducible k-points. The sums over the Fermi surface are at 300 K, without spin–orbit coupling. The plasma frequency is Drude's, unscreened. All electrons are taken to have one mean free path λ, which isn't calculated. Correlations that make electrons heavier are left out."], "values": {"plasma_frequency_eV": 2.61, "rms_fermi_velocity_1e5_m_per_s": 2.8, "resistivity_times_mean_free_path_1e-16_ohm_m2": 21.8, "lowest_plasma_frequency_eV": 1.79, "highest_plasma_frequency_eV": 2.94, "resistivity_times_mean_free_path_along_best_axis_1e-16_ohm_m2": 17.5, "resistivity_times_mean_free_path_along_worst_axis_1e-16_ohm_m2": 42.2}, "structure": {"cell": {"a": 7.038, "c": 12.666}, "sites": [["Zr", "4c", 0, 0, 0], ["Zr", "16l", 0.1617, 0.6617, 0.1505], ["Ge", "8h", 0.3642, 0.8642, 0], ["As", "4a", 0, 0, 0.25]], "relaxed_in": "r²SCAN", "starting_structure": "a calculated one from the Alexandria database"}, "ground_state": {"method": "r²SCAN", "program": "dft", "energy_above_hull_meV_per_atom": 52, "magnetic_order": "none"}, "notes_on_the_results": {"notes": ["The plasma frequency is 2.94 eV in the ab plane and 1.79 along c, with a root mean square of 2.61. On their own k-mesh, these sums have 0.65 states per eV and atom at the Fermi level.", "The resistivity times λ is 17.5 × 10⁻¹⁶ Ω m² in the ab plane and 42.2 along c, with a harmonic mean of 21.8."]}, "run_times": {"this_property": ["r²SCAN single point with band energies, 7 runs (16 atoms, 144 k-points): from 4 s (bands at 30 k-points) to 49 s (bands at 320 k-points) on 16 vCPUs, summing to 2.7 min.", "BoltzTraP2, band interpolation and Boltzmann transport, 4 runs (16 atoms, 10 bands): from 3 s (30 irreducible k-points) to 5 s (452 irreducible k-points) on 4 vCPUs (Intel Xeon), summing to 16 s.", "Together these used 44 vCPU-minutes."]}}